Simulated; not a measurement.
{"formula": "K2CeBr4Cl2", "space_group": "C2/m", "property": "orbital make-up of the electronic states", "method": {"name": "r²SCAN+rVV10, with Löwdin's projections of the states", "program": "our DFT code", "known_error": "In our tests on 61 crystals, our DFT code and VASP agreed within 0.05 eV on a centre and 1 point on a share nine times in ten, but another choice of orbitals often changes a share by 10 to 60% of itself, and typically moves a centre by 0.1 eV, or by 0.3 for an early metal's d and 0.7 for a metal's p."}, "notes": ["Our DFT code projects the states on free atoms' orbitals, made orthogonal by Löwdin's method, and our own script averages over energy, so counts and shares are approximate.", "A shell's centre is the mean energy of the middle 80% of its filled states, over all its element's atoms, and its marks are the means around their 10% and 90% points. Its count includes its share of the bonds, so a formally empty shell has one too.", "Energies are from the valence-band top, and states are counted down to −12 eV, or −17 for K 3p, Ce 5d, Br 4p and Cl 3p. A shell may have gaps between its marks, so its centre is a mean and needn't be a level. Weight in a distant band can pull a mark far out, and the centre too.", "The shares of the highest filled and the lowest empty state are means over any states that are degenerate with them. Those within 0.3 eV can differ, since a flatter band nearby can outweigh that state.", "The rest of the states lies in shells that aren't named, such as most elements' outer s, or in no orbital, as between the atoms. Most metals' empty p shells aren't projected on, so their neighbours' counts and shares take in part of that weight.", "The d shell of Ce is wide enough to take in part of the neighbours' states, so its weight in the filled states can be too high.", "These states are calculated without spin–orbit coupling, which would split Br 4p and Ce 4f.", "The remaining notes are on the crystal's structure and ground state.", "The gap of a halide in r²SCAN+rVV10 is typically 25 to 35% too narrow, by our tests."], "structure": {"cell": {"a": 12.717, "b": 7.543, "c": 7.655, "beta": 126.91}, "sites": [["K", "4i", 0.2459, 0, 0.7529], ["Ce", "2a", 0, 0, 0], ["Br", "8j", 0.0462, 0.2565, 0.2987], ["Cl", "4i", 0.2484, 0, 0.1621]], "relaxed_in": "r²SCAN+rVV10", "starting_structure": "a calculated one, made by putting other elements into a structure from the Materials Project or the Crystallography Open Database and relaxing it with the learned potential PET-OMat"}, "values": {"filled_shells": {"K 3p": {"electrons_per_atom": 6.0, "centre_eV": -12.04, "lower_mark_eV": -12.1, "upper_mark_eV": -12.0}, "Ce 5d": {"electrons_per_atom": 2.1, "centre_eV": null, "lower_mark_eV": null, "upper_mark_eV": -1.2}, "Ce 4f": {"electrons_per_atom": 1.0, "centre_eV": -0.77, "lower_mark_eV": -1.5, "upper_mark_eV": -0.4}, "Br 4p": {"electrons_per_atom": 5.4, "centre_eV": -1.09, "lower_mark_eV": -2.1, "upper_mark_eV": -0.4}, "Cl 3p": {"electrons_per_atom": 5.4, "centre_eV": -1.62, "lower_mark_eV": -2.5, "upper_mark_eV": -0.6}}, "shares_within_0.3_eV_of_the_valence_band_top_percent": {"Br 4p": 91, "Cl 3p": 4, "Ce 4f": 4, "the rest": 1}, "shares_within_0.3_eV_of_the_conduction_band_bottom_percent": {"Ce 4f": 97, "Br 4p": 2, "Cl 3p": 1}, "shares_of_the_highest_filled_state_percent": {"Br 4p": 99}, "shares_of_the_lowest_empty_state_percent": {"Ce 4f": 100}}, "ground_state": {"method": "r²SCAN+rVV10", "program": "our DFT code", "energy_above_hull_meV_per_atom": 25, "magnetic_order": "none"}, "notes_on_the_results": {"notes": ["Part of Ce 5d lies far down, among the s bands, which pull its lower mark down to −13.5 eV, and can pull its centre too, which comes out at −3.35 eV, so neither is given as a value.", "The highest energy at which K 3p holds most of the states is −11.90 eV, and the next band begins 9.10 eV above that."]}, "run_times": {"this_property": ["Our DFT code, r²SCAN+rVV10 single point with density of states (9 atoms, 5×5×5 k-mesh, 11×11×11 k-mesh for the density of states): 66 s on 16 vCPUs (Intel Xeon)."]}}